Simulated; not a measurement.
{"formula": "Ti4NbIr3", "space_group": "Pmmm", "property": "relaxed structure and formation energy", "method": {"name": "r²SCAN", "program": "dft", "known_error": "On alloys and other crystals with few anions or none in our tests, it missed measured formation enthalpies by 0.05 eV per atom and volumes by 1.5% on average. Its competing phases and elements may have used any of our builds. Put on one zero, their energies agreed within 0.13 meV per atom in nine of ten, but about one magnetic run in fifty ended in another state."}, "notes": ["A learned potential took the relaxation's first steps, and DFT finished it. No distortion of lower symmetry was looked for, except any that an order of spins or orbitals brings, so the crystal may be unstable against one.", "The values with spin–orbit coupling rest on a further run, with no atom moved. All the others leave it out.", "The hull is built from a list of measured and predicted phases of these elements, in the same method. Most of those were relaxed by a learned potential and then loosely by DFT, which in a few left the potential's cell as it was.", "In our tests the cohesive energies of 22 transition metals missed by 0.4 eV per atom on average, and a compound carries its elements' errors in proportion.", "The states at the Fermi level are averaged over about 0.1 eV.", "A label such as Ti1 counts that element's sites, in the structure's order.", "The formation energy is relative to ω-Ti (lower in r²SCAN than its usual form), bcc Nb and fcc Ir.", "Our list of phases has no other structure of this formula, so none was compared."], "structure": {"cell": {"a": 3.142, "b": 4.394, "c": 8.837}, "sites": [["Ti", "1a", 0, 0, 0], ["Ti", "1c", 0, 0, 0.5], ["Ti", "2r", 0, 0.5, 0.2521], ["Nb", "1f", 0.5, 0.5, 0], ["Ir", "1h", 0.5, 0.5, 0.5], ["Ir", "2s", 0.5, 0, 0.2585]], "relaxed_in": "r²SCAN", "before_relaxation": {"source": "a calculated one from the Alexandria database", "space_group": "Pmmm", "cell": {"a": 3.207, "b": 4.386, "c": 8.815}, "sites": [["Ti", "1a", 0, 0, 0], ["Ti", "1c", 0, 0, 0.5], ["Ti", "2r", 0, 0.5, 0.2537], ["Nb", "1f", 0.5, 0.5, 0], ["Ir", "1h", 0.5, 0.5, 0.5], ["Ir", "2s", 0.5, 0, 0.2583]]}}, "values": {"formation_energy_eV_per_atom": -0.781, "energy_above_hull_meV_per_atom": 20, "cohesive_energy_eV_per_atom": 6.6, "band_gap_eV": 0.0, "states_at_fermi_level_per_eV_per_atom": 0.59, "unenhanced_sommerfeld_coefficient_mJ_per_K2_per_mol_of_atoms": 1.39, "density_g_per_cm3": 11.72, "volume_Å3_per_atom": 15.25, "magnetic_order": "none", "formation_energy_with_spin_orbit_eV_per_atom": -0.779, "band_gap_with_spin_orbit_eV": 0.0, "states_at_fermi_level_with_spin_orbit_per_eV_per_atom": 0.59, "dimensions_of_bonding": 3, "is_polar": false, "nearest_neighbours_Å": {"Ti–Ir": 2.65, "Ti–Nb": 2.7}, "neighbours": {"Ti1": "4 Nb at 2.70 Å, 4 Ir at 2.77 Å and 6 Ti (4 at 3.13 and 2 at 3.14 Å)", "Ti2": "8 Ir (4 at 2.65 and 4 at 2.70 Å) and 6 Ti (4 at 3.10 and 2 at 3.14 Å)", "Ti3": "6 Ir at 2.70 Å, 2 Nb at 2.73 Å and 6 Ti (2 at 3.10, 2 at 3.13 and 2 at 3.14 Å)", "Nb": "8 Ti (4 at 2.70 and 4 at 2.73 Å), 2 Nb at 3.14 Å and 4 Ir at 3.17 Å", "Ir1": "8 Ti at 2.70 Å and 6 Ir (4 at 3.06 and 2 at 3.14 Å)", "Ir2": "8 Ti (2 at 2.65, 4 at 2.70 and 2 at 2.77 Å), 4 Ir (2 at 3.06 and 2 at 3.14 Å) and 2 Nb at 3.17 Å"}, "lowest_mixture_of_other_formulas": [{"formula": "Ti6NbIr5", "space_group": "Immm", "share_of_atoms": 0.6, "formation_energy_eV_per_atom": -0.864, "structure_is_by_analogy": true}, {"formula": "Ti2Ir", "space_group": "I4/mmm", "share_of_atoms": 0.3, "formation_energy_eV_per_atom": -0.781, "structure_is_by_analogy": true}, {"formula": "Nb3Ir", "space_group": "Pm-3n", "share_of_atoms": 0.1, "formation_energy_eV_per_atom": -0.487, "structure_is_from": "the Materials Project"}], "energy_above_that_mixture_meV_per_atom": 20}, "notes_on_the_results": {"notes": ["No lower state came from starting with parallel or opposed spins."]}, "run_times": {"relaxation_and_ground_state": ["The learned potential PET-MAD, first guess at the structure, which DFT may not use (8 atoms): 12 s on 4 vCPUs (AMD EPYC).", "r²SCAN single point, 10 runs (8 atoms): from 7 s (252 k-points, light settings) to 23 s (704 k-points) on 4 vCPUs (AMD EPYC), summing to 2.4 min.", "r²SCAN single point, 4 runs (16 atoms, spin-polarised, light settings): from 13 s (140 k-points) to 17 s (128 k-points) on 16 vCPUs (AMD EPYC), summing to 60 s.", "r²SCAN relaxation, 2 runs (8 atoms): 9 s (288 k-points, 6 steps) and 15 s (704 k-points, 5 steps) on 16 vCPUs (AMD EPYC).", "r²SCAN single point with band energies (8 atoms, 378 k-points, bands at 318 k-points): 7 s on 16 vCPUs (AMD EPYC).", "r²SCAN single point with density of states (8 atoms, 180 k-points, 1,440-point k-mesh for the density of states): 10 s on 16 vCPUs (AMD EPYC).", "r²SCAN+SOC single point with density of states (8 atoms, 180 k-points, 1,440-point k-mesh for the density of states): 28 s on 16 vCPUs (AMD EPYC).", "Together these used 45 vCPU-minutes."]}}